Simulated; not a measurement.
{"material": "Pmc2₁ ScAlN₂(010) on P4₂/mnm MoO₂(001)", "what": "A dielectric film's permittivity, and the inverse capacitance of its ideal interface, calculated in r²SCAN+rVV10", "check_against_measurements": "The interface capacitance from this method failed its check against measurements, so it is only an ideal, abrupt interface's and shouldn't be taken for a real device's. On six measured capacitors it did worse than guessing, being about 60 m²/F too low for two of amorphous Al₂O₃, for which sapphire stood in, and from 7 too low to 9 too high for the others. The permittivities were far better than guessing, but also missed the bars that were set beforehand: the static one through a few crystals with soft modes, and the electronic one narrowly.", "cell": {"method": "Both lattices are from r²SCAN+rVV10 in VASP, and the electrode is strained to fit the film. This is the pair's smallest fit, whose faces needn't be those that would grow. The learned potential PET-MAD, with D3's dispersion, relaxed 32 placings and chose the endings and how the two lie. r²SCAN+rVV10 in our DFT code then relaxed the stack to 0.01 eV/Å, within any symmetry that it nearly had, and with the electrode's last 3 Å held where that potential left it. The DFT runs have no spin. It wasn't searched for unstable modes, and nothing tests whether the two would react.", "film": {"bulk_lattice_lengths_A": [3.322, 5.916, 4.934], "atoms": 96, "thickness_between_outer_atoms_A": 21.6, "plane_at_the_interface_before_relaxing": "3 N and 3 Sc"}, "electrode": {"bulk_lattice_lengths_A": [4.912, 4.912, 2.706], "atoms": 54, "thickness_between_outer_atoms_A": 10.9, "plane_at_the_interface_before_relaxing": "2 Mo and 4 O", "strain_in_the_plane": "+1.4% and +0.4%"}, "shortest_distance_across": "1.89 Å, from the electrode's Mo to the film's N"}, "warnings": ["The film is one ordered cell that stands in for an alloy, and its face is named on that cell's axes."], "definitions": "The permittivity is along the film's normal. For a film of thickness t, 1/C per area is t/(ε ε₀) plus this one interface's inverse capacitance, and a capacitor's other interface adds its own. t counts from where the film would begin if all its atoms had the density of its middle, and each Å by which that plane is moved into the film adds 11.29/ε m²/F. A negative value only means that the film acts thinner than t. The added oxide thickness is the same quantity in Å of SiO₂. The electrode's imperfect screening is included. A small part of that, the Fermi level's rise within its bands, was worked out from its levels outside the program. Here t counts from 0.65 Å above the electrode's highest atom. Our DFT code's own output counts t from the input's dielectric_boundary, midway between the two sides, and lacks that small part, so it prints another value.", "with_relaxed_ions": {"method": "r²SCAN+rVV10, on 5×3 k-points with 0.15 eV of Gaussian smearing. A charged sheet over the film draws in 3×10¹² holes per cm², and the values come from a straight line through the potential's change in the film. The ions relax in its field, at 0 K, with the film free along its normal and in shear but clamped in its plane. Constant forces cancel those that the first relaxation left. Electrons were tried first, with frozen ions, and gave no value.", "program": "Our DFT code (PAW, 500 eV)", "known_error": "The permittivity was a median of 4% from measurements at room temperature, on 39 crystals, but four of the five measured above 30 came out 18 to 110% too high. The inverse capacitance failed its check, and in trials on about 40 stacks a thicker film, a tighter relaxation or an electrode's finer k-mesh moved it by up to 0.8 m²/F, but for one that then fell into another structure.", "warnings": ["Some of these results are doubtful; see the notes after them."], "errors_from_the_lines_bend_and_any_leak_alone": {"permittivity": 0.2, "inverse_capacitance_m2_per_F": 0.2}, "static_permittivity": 9.84, "inverse_interface_capacitance_m2_per_F": -0.3, "added_oxide_thickness_A": -0.1, "notes_on_the_results": {"warnings": ["The gate stack's results may be inaccurate because the permittivity varies by 1.7% near the middle of the film. Use a thicker film of one material."]}}, "with_frozen_ions": {"method": "r²SCAN+rVV10, on 5×3 k-points with 0.15 eV of Gaussian smearing. A charged sheet over the film draws in 3×10¹² holes per cm², and the values come from a straight line through the potential's change in the film. The ions are frozen. Electrons were tried first, with frozen ions, and gave no value.", "program": "Our DFT code (PAW, 500 eV)", "known_error": "The permittivity was 5% too high on average, against 36 measured crystals. This inverse capacitance wasn't compared with measurements. A k-mesh twice as fine moved it by up to 0.3 m²/F on ten electrodes. VASP repeated it within 0.5 on five of the six stacks that had a value in both codes.", "errors_from_the_lines_bend_and_any_leak_alone": {"permittivity": 0.05, "inverse_capacitance_m2_per_F": 0.2}, "electronic_permittivity": 5.24, "inverse_interface_capacitance_m2_per_F": 0.3, "added_oxide_thickness_A": 0.1}, "bulk_crystal": {"method": "The dielectric response of the film's bulk crystal in r²SCAN+rVV10, along the film's normal, at 0 K and in a fixed cell", "program": "our DFT code", "known_error": "Against measurements, the electronic value was 5% too high on average (41 crystals). The static one was a median of 5% off (43), but up to 60% too high where a mode is soft, and over three times too high in rutile.", "pressure_at_this_lattice_GPa": -0.7, "static_permittivity": 9.84, "electronic_permittivity": 5.24}, "structure": {"about": "As relaxed above. The first 96 atoms are the film's.", "cell_in_the_plane_A": [[0.0, 4.934], [-9.965, 0.0]], "symbols": "Sc N Al N N Al N Sc Sc N Al N N Al N Sc Sc N Al N N Al N Sc Sc N Al N N Al N Sc Sc N Al N N Al N Sc Sc N Al N N Al N Sc Sc N Al N N Al N Sc Sc N Al N N Al N Sc Sc N Al N N Al N Sc Sc N Al N N Al N Sc Sc N Al N N Al N Sc Sc N Al N N Al N Sc Mo O O Mo O O Mo O O Mo O O Mo O O Mo O O Mo O O Mo O O Mo O O Mo O O Mo O O Mo O O Mo O O Mo O O Mo O O Mo O O Mo O O Mo O O", "positions_A": "-6.71 4.90 40.05; -6.71 2.86 40.01; -5.05 2.41 39.17; -5.05 0.49 39.03; -5.05 2.95 37.36; -5.05 4.83 37.24; -6.71 0.30 36.33; -6.71 2.46 36.29; -6.71 -0.01 34.21; -6.71 2.77 34.17; -5.05 2.37 33.24; -5.05 0.49 33.13; -5.05 2.95 31.47; -5.05 4.83 31.36; -6.70 0.30 30.43; -6.70 2.46 30.38; -6.69 -0.01 28.31; -6.69 2.77 28.27; -5.03 2.36 27.33; -5.03 0.48 27.22; -5.02 2.95 25.56; -5.02 4.83 25.45; -6.69 0.30 24.54; -6.69 2.45 24.48; -6.65 4.91 22.43; -6.66 2.75 22.36; -5.01 2.36 21.39; -5.03 0.47 21.24; -4.99 2.91 19.61; -5.12 4.79 19.48; -6.84 0.03 18.60; -6.74 2.59 18.57; -3.39 4.90 40.05; -3.39 2.86 40.01; -1.73 2.41 39.17; -1.73 0.49 39.03; -1.73 2.95 37.36; -1.73 4.83 37.24; -3.39 0.30 36.33; -3.39 2.46 36.29; -3.38 -0.01 34.21; -3.38 2.77 34.17; -1.72 2.37 33.24; -1.72 0.49 33.13; -1.72 2.95 31.47; -1.72 4.83 31.35; -3.38 0.30 30.43; -3.38 2.46 30.38; -3.38 -0.01 28.32; -3.38 2.77 28.27; -1.72 2.37 27.34; -1.72 0.49 27.23; -1.73 2.95 25.57; -1.73 4.83 25.45; -3.37 0.30 24.49; -3.37 2.46 24.45; -3.37 0.00 22.35; -3.37 2.78 22.33; -1.69 2.40 21.41; -1.68 0.52 21.31; -1.69 3.03 19.65; -1.52 4.90 19.56; -3.31 0.33 18.62; -3.30 2.65 18.43; -0.07 4.90 40.05; -0.07 2.86 40.01; -8.37 2.41 39.17; -8.37 0.49 39.03; -8.37 2.95 37.36; -8.37 4.83 37.24; -0.07 0.30 36.33; -0.07 2.46 36.29; -0.06 -0.01 34.21; -0.06 2.77 34.17; -8.37 2.37 33.24; -8.37 0.49 33.13; -8.37 2.95 31.46; -8.37 4.83 31.35; -0.06 0.30 30.42; -0.06 2.46 30.38; -0.06 -0.01 28.31; -0.06 2.77 28.26; -8.35 2.37 27.35; -8.35 0.48 27.24; -8.35 2.95 25.57; -8.35 4.83 25.46; -0.05 0.30 24.56; -0.05 2.46 24.51; -0.06 -0.01 22.47; -0.06 2.78 22.40; -8.36 2.34 21.48; -8.34 0.46 21.44; -8.41 2.89 19.72; -8.39 4.78 19.69; -9.86 0.43 18.70; -0.07 2.49 18.46; -3.13 0.26 6.25; -9.43 3.90 6.00; -1.81 1.56 6.01; -0.63 2.73 7.35; -2.03 4.09 7.38; -9.20 1.37 7.39; -3.12 0.26 8.68; -9.51 3.83 8.67; -1.72 1.63 8.67; -0.65 2.74 9.89; -2.09 4.16 10.06; -9.21 1.35 10.03; -3.13 0.26 11.52; -9.51 3.76 11.39; -1.65 1.72 11.44; -0.57 2.69 12.90; -1.95 4.13 12.76; -9.17 1.26 12.82; -3.12 0.26 13.91; -9.41 3.75 14.17; -1.81 1.69 14.11; -0.65 2.73 15.39; -1.96 4.30 15.53; -9.36 1.20 15.56; -3.15 0.26 16.73; -9.35 3.58 16.76; -1.85 1.90 16.90; -8.11 0.26 6.25; -4.44 3.90 6.00; -6.79 1.56 6.01; -5.62 2.73 7.35; -7.01 4.09 7.38; -4.22 1.37 7.39; -8.11 0.26 8.68; -4.53 3.83 8.67; -6.70 1.63 8.67; -5.61 2.73 9.89; -7.00 4.11 10.03; -4.16 1.30 10.06; -8.11 0.26 11.35; -4.60 3.75 11.43; -6.70 1.70 11.39; -5.68 2.77 12.89; -7.06 4.20 12.82; -4.30 1.33 12.76; -8.11 0.27 14.30; -4.45 3.77 14.10; -6.81 1.71 14.16; -5.63 2.76 15.39; -6.86 4.24 15.55; -4.27 1.17 15.52; -8.15 0.21 16.81; -4.39 3.61 16.80; -6.85 1.84 16.71"}, "run_times": ["structure search with the learned potential PET-MAD and D3 (150 atoms): 226 s on 16 vCPUs (Intel Xeon).", "r²SCAN+rVV10 relaxation of the stack in our DFT code (150 atoms): 309 s on 32 vCPUs (AMD EPYC).", "r²SCAN+rVV10 gating of the stack with frozen ions in our DFT code, 2 runs (150 atoms): 713 to 789 s each on 16 vCPUs (AMD EPYC).", "r²SCAN+rVV10 gating of the stack with relaxed ions in our DFT code (150 atoms): 1,402 s on 32 vCPUs (AMD EPYC).", "r²SCAN+rVV10 dielectric response of the bulk crystal in our DFT code (8 atoms): 21 s on 16 vCPUs (AMD EPYC)."]}